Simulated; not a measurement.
{"formula": "BaMg9Ga3", "space_group": "C2/m", "property": "optical response and colour of a metal", "method": {"name": "r²SCAN", "program": "dft", "known_error": "In our tests on 21 metals, its reflectance near 633 nm missed the measured one by 4 percentage points in the median, but by 19 to 28 in copper, TiN and AuAl₂, and in an earlier test by 38 in VN."}, "notes": ["The spectrum is that of independent particles, without local fields or spin–orbit coupling. The free electrons' damping isn't calculated, but taken as 0.1 eV. The transitions between bands are smeared by 0.1 eV, and their lifetimes, which would smooth peaks and dips, are left out.", "A reflectance is a flat surface's at normal incidence, and the colour is that of its mirror reflection in daylight. They and ε are means over polarisations. The film is free-standing and has that mean ε, and the sunlight is AM1.5G. The sphere is far smaller than the wavelength, and a value for a range is a mean over photon energy.", "The lowest plasmon is taken as the first energy at which ε₁ rises through zero with an ε₂ under 2, or under 5 if that zero is sharp. The strongest peak of energy loss can lie far higher. Over 8 eV ε₁ often grazes zero, so the plasmon can be many eV wide, and another zero could have counted. Its energy hasn't been tested against measurement."], "values": {"unscreened_plasma_energy_of_free_electrons_eV": 4.78, "least_unscreened_plasma_energy_over_polarisations_eV": 3.79, "polarisation_of_plasmon_and_onset": "in the direction in which the crystal conducts best", "lowest_plasmon_eV": 11.23, "interband_onset_eV": null, "reflectance_percent": {"450 nm": 76, "550 nm": 76, "633 nm": 76, "650 nm": 76}, "permittivity_at_633_nm": {"ε1": -21, "ε2": 22}, "interband_ε2": {"0.5 eV": 113, "0.75 eV": 81, "1 eV": 58, "1.25 eV": 47, "1.5 eV": 36, "2 eV": 21, "3 eV": 8.0, "5 eV": 2.0}, "plasmonic_quality_−ε1/ε2_at_633_nm": 0.96, "colour_CIELAB": {"L*": 90, "a*": 0, "b*": 0, "C*": 0}, "sunlight_absorbed_by_an_opaque_piece_percent": 23, "daylight_through_a_10_nm_film_percent": 19, "width_of_hyperbolic_range_eV": 0.0, "absorption_of_a_small_sphere_in_water_um2_per_um3": {"400 to 700 nm": 11, "700 to 1350 nm": 2.5}, "mean_interband_ε2_from_800_to_2500_nm": 63}, "structure": {"cell": {"a": 5.779, "b": 14.279, "c": 7.676, "beta": 112.03}, "sites": [["Ba", "2a", 0, 0, 0], ["Mg", "2c", 0, 0, 0.5], ["Mg", "8j", 0.1028, 0.3867, 0.2165], ["Mg", "8j", 0.1737, 0.179, 0.3486], ["Ga", "2d", 0, 0.5, 0.5], ["Ga", "4e", 0.25, 0.25, 0]], "relaxed_in": "r²SCAN", "starting_structure": "a calculated one from the Alexandria database"}, "ground_state": {"method": "r²SCAN", "program": "dft", "energy_above_hull_meV_per_atom": 44, "magnetic_order": "none"}, "notes_on_the_results": {"notes": ["The free electrons' plasma energy is 4.78 eV (6.0 at 3° from a, 4.3 nearly perpendicular to the ab plane and 3.8 along b). The plasmon is given for light polarised in the direction in which the crystal conducts best. With the transitions between bands, the lowest plasmon lies at 11.23 eV, where that polarisation's ε₁ rises through zero and ε₂, with the free electrons' part, is 0.12.", "For light polarised in the direction in which the crystal conducts best, the ε₂ of the transitions between bands is already over 1 at 0.3 eV, the lowest energy that is looked at, so no onset is given. A clear window, in which it stays under 1 just above the plasmon, is looked for only where the plasmon lies under 5 eV.", "At 633 nm, depending on the polarisation, the reflectance runs from 74 to 79%, a contrast of 5 points.", "The absorption of a small sphere of it in water has no strong, clear peak between 0.5 and 5 eV, but rises to 196 μm² per μm³ by 5 eV. The sphere's plasmon needs ε₁ near −3.5 and a small ε₂."]}, "run_times": {"this_property": ["r²SCAN single point with independent-particle optics (13 atoms, 240 k-points, 159 bands, k·p interpolation between the k-points): 62 s on 16 vCPUs (AMD EPYC)."]}}